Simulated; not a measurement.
{"film": "amorphous In–Ga oxide (In:Ga = 1:2)", "defect": "an oxygen vacancy", "method": "Plane-wave PAW DFT in VASP 6.6.1, with the potentials In_d, Ga_d_GW, Zn, O and H, at 450 eV, in a periodic amorphous cell of about 72 metal atoms, made self-consistent at the one k-point (¼, ¼, ¼). Each run begins with a rough one in PBEsol, which in a charged cell gives a BRMIX warning, as it starts from neutral atoms. Every run is a single point at a structure that r²SCAN relaxed in our DFT code, in a cell that a learned potential had quenched. A defect's structure is a minimum from a search about one site. It needn't be the lowest there, nor its charge the stable one. The cell has one defect for about 100 O, and a uniform background cancels any charge. Its O are matched to the perfect film's by the least movement, which also names any vacant site, and a distance from the defect is from the nearest of that site and its H. r²SCAN and LAK are meta-GGAs, and HSE06 is a screened hybrid. A quadrupole coupling, as NMR sees it, is C_Q = eQV_zz/h, where V_zz is the largest principal value in size of the electric field gradient at the nucleus, with the atoms at rest and no spin. η is that tensor's asymmetry, from 0 to 1, and near 1 the sign of C_Q means little. Q is 2.85783 for ²H, −25.58 for ¹⁷O, 772 for ¹¹⁵In, 107 for ⁷¹Ga and 122 for ⁶⁷Zn, in mb (Pyykkö, Mol. Phys. 116, 1328, 2018), the last good to 8%. The cores are frozen, so their polarisation is left out. The atoms described are any H, any hydroxyl's O, the nearest metal to any H on metal and, where electrons are trapped, the nearby metal or pair of metals whose spheres gain most s electrons in r²SCAN. Beside an H, those must also match the metals that hold the electrons in our DFT code. If that leaves no O or no metal, the most changed one is added, which is that within 4 Å whose 1s level the defect moves most, up or down. In, Ga and Zn count as bonded to O within 2.65, 2.35 and 2.5 Å, and to H within 2.45, 2.2 and 2.25, and H to O within 1.3.", "film's_making": "The film is modelled by 8 cubic, periodic and stoichiometric cells of 180 atoms, with no surface and no hydrogen of their own. A learned potential cooled each from a melt, at 10 K/ps from 1,900 to 700 K, at no pressure. r²SCAN relaxed the cells to zero pressure, though a cube keeps a shear stress of about 1 GPa, and aged them: it put a vacancy (neutral, and +2) or a proton at each O, or a hydride beside each metal atom, relaxed, undid that and relaxed again, and kept any form that was over 0.04 eV lower with no O–O or metal–metal bond. A wider search can still find lower ones. A sputtered or ALD film isn't made so, and its structure may differ.", "known_errors": "Against PySCF's r²SCAN with all electrons in 11 small molecules, the gradients at In, Ga and Zn were on average 10 to 12% too small with the usual potentials, and 2 to 4% with semicore ones, which free the next s and p shells. With either they were about 4% too small at O, and 3% too large at H. In four cells of amorphous InGaZnO₄, semicore potentials raised In's by 10%, Ga's by 9% and Zn's by 4%. No value here is corrected for that. In five defects' cells with the usual potentials, a cutoff of 600 eV or four k-points moved an element's in r²SCAN by under 1% on average. No larger cell was tried, and no second code has repeated a film.", "lab_check": "Against seven measured couplings of Zn, Ga and O in crystalline oxides and hydroxides, r²SCAN's median miss was 20%, which misses our bar of 15%, LAK's 20% and HSE06's 18%. r²SCAN's were 20 to 26% too small at three Ga, 43% at the one Zn, and up to 17% too large at three O. With semicore potentials, which we tried afterwards, its median miss was 18%. We found none at In or H, or in a film.", "series": "Quadrupole couplings: oxygen vacancies in amorphous In–Ga oxide (In:Ga = 1:2)", "cell": {"name": "cell 4, site 120", "atoms_with_no_defect": "In24 Ga48 O108", "side_Å": 13.1, "film's_density_g/cm³": 5.82}, "charge": "+2", "metals_about_the_vacant_site_in_the_perfect_film": "Ga3", "atoms_within_4_Å_of_the_defect_or_described_below,_by_their_numbers_in_this_cell,_xyz_in_Å": "the vacant site: 0.00 0.00 0.00; Ga 32: 0.16 1.20 1.83; O 142: 1.79 1.46 0.93; O 165: 2.20 -1.14 -0.28; Ga 57: 2.40 0.67 -0.56; Ga 48: 0.90 -2.40 0.21; O 124: 1.34 1.49 -1.85; O 77: -1.61 0.68 2.25; O 168: -0.93 2.64 0.79; O 86: 1.03 -0.59 2.69; O 162: -0.48 -2.59 1.43; Ga 37: 0.08 0.76 -3.00; O 92: -1.03 -0.75 -2.84; O 151: 0.12 -2.80 -1.41; Ga 51: -1.61 -2.18 -1.74; O 103: -3.22 0.36 -0.19; Ga 39: -2.63 1.78 0.93; O 152: -1.24 1.94 -2.39; O 148: -2.58 -2.58 -0.21; Ga 63: -2.90 1.26 -1.85; Ga 49: 0.02 -2.07 3.14; O 130: 0.81 2.25 3.15", "about_this_form": ["The film doesn't go back once this defect is undone, so its changes include a lasting rearrangement."], "nuclei": [{"nucleus": "¹⁷O of atom 162", "is": "the most changed O within 4 Å", "neighbours_(and_how_many_O_each_metal_has)": "Ga at 1.85 Å (4 O), Ga at 1.86 Å (4 O), Ga at 1.96 Å (5 O)", "from_the_defect_Å": 3.0, "in_the_perfect_film": "Ga at 1.84 Å (4 O), Ga at 1.92 Å (5 O), Ga at 1.98 Å (6 O)", "moved_from_there_Å": 0.05, "in_the_perfect_film_in_r²SCAN": {"C_Q_MHz": 5.77, "η": 0.58}, "C_Q_MHz": {"r²SCAN": 6.05, "LAK": 5.57, "HSE06": 6.29}, "η": {"r²SCAN": 0.65, "LAK": 0.69, "HSE06": 0.64}}, {"nucleus": "⁷¹Ga of atom 48", "is": "the most changed metal within 4 Å", "neighbours": "O at 1.85, 1.85, 1.85 and 1.87 Å; nearest metal Ga at 2.94 Å", "from_the_defect_Å": 2.57, "in_the_perfect_film": "O at 1.96, 1.96, 1.97, 1.98, 2.04 and 2.33 Å; nearest metal Ga at 2.91 Å", "moved_from_there_Å": 0.63, "in_the_perfect_film_in_r²SCAN": {"C_Q_MHz": 12.0, "η": 0.65}, "C_Q_MHz": {"r²SCAN": 22.3, "LAK": 22.3, "HSE06": 23.1}, "η": {"r²SCAN": 0.39, "LAK": 0.4, "HSE06": 0.41}}], "other_atoms_within_4_Å": {"columns": "the atom (and its neighbours), its distance from the defect in Å, C_Q in MHz in the perfect film in r²SCAN, the same here in r²SCAN, LAK and HSE06, and η here in r²SCAN", "rows": ["Ga 32 (5 O, was 4 O) 2.19 -28.1 -19.9 -20.1 -20.9 0.98", "O 142 (InGa2, was In2Ga) 2.49 3.28 6.21 5.87 6.40 0.45", "O 165 (Ga3, was InGa3) 2.49 2.75 4.47 4.24 4.63 0.74", "Ga 57 (4 O) 2.56 -23.3 23.8 23.6 24.4 0.67", "O 124 (InGa2) 2.73 5.70 4.06 3.83 4.17 0.29", "O 77 (Ga3) 2.85 5.37 5.42 5.04 5.64 0.37", "O 168 (In2Ga2) 2.91 1.99 -1.54 -1.42 -1.66 0.84", "O 86 (Ga3) 2.94 4.08 5.31 4.98 5.51 0.26", "Ga 37 (4 O) 3.10 11.9 27.1 27.1 27.9 0.46", "O 92 (Ga3) 3.11 5.34 5.49 5.27 5.61 0.97", "O 151 (Ga3) 3.14 5.69 5.33 4.94 5.55 0.32", "Ga 51 (4 O) 3.22 22.8 21.5 21.5 22.3 0.59", "O 103 (Ga3) 3.25 5.02 5.25 5.00 5.32 0.26", "Ga 39 (5 O) 3.31 15.2 13.6 13.8 14.1 0.53", "O 152 (InGa2) 3.32 4.85 5.22 4.87 5.44 0.13", "O 148 (InGa2) 3.65 4.81 -5.64 -5.41 -5.73 0.90", "Ga 63 (4 O) 3.66 -30.9 33.1 33.1 34.1 0.60", "Ga 49 (4 O) 3.76 -12.2 -9.9 -10.0 -10.4 0.55", "O 130 (InGa2) 3.96 5.79 4.95 4.66 5.14 0.16"]}, "run_times": ["r²SCAN ground state, with core levels and field gradients, in VASP, 2 runs (179 to 180 atoms): 648 to 738 s each on 16 vCPUs (AMD EPYC, Intel Xeon).", "LAK ground state, with core levels and field gradients, in VASP (179 atoms): 1,160 s on 16 vCPUs (AMD EPYC).", "HSE06 ground state, with core levels and field gradients, in VASP (179 atoms): 3,192 s on 16 vCPUs (Intel Xeon)."]}